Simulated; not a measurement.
{"formula": "AgMoO2(PO4)", "space_group": "P2_1/c", "property": "point defect", "of": {"defect": "Cr on Mo's site", "site": ["Mo", "4e", 0.1438, 0.1014, 0.8851]}, "method": {"name": "r²SCAN supercell at one k-point, searched from several starting structures in PBEsol, corrected for its size, and set against HSE06's band edges", "program": "VASP 6.6.1, with our DFT code for the band edges and the permittivity, and pydefect 0.10.1 for the correction", "known_error": "Twenty-nine levels of Ti to Cu, nearly all in tetrahedral semiconductors, were 0.2 eV from measured ones on average, but both in gaps of over 3.5 eV were 0.8 too high; formation energies were 0.5 eV off for Schottky and Frenkel pairs, nearly all in halides, and a like calculation of neutral oxygen vacancies was 0.8 eV off."}, "notes": ["The remaining notes are on the crystal's structure and ground state.", "r²SCAN puts Cu's and Ag's filled d levels too high, so such a compound's gap is typically 0.8 to 1.5 eV too narrow, and can close."], "caution": "Some of these results are doubtful; see the notes after them.", "structure": {"cell": {"a": 6.346, "b": 11.924, "c": 13.408, "beta": 115.66}, "sites": [["Ag", "4e", 0.0829, 0.213, 0.1255], ["Ag", "4e", 0.3725, 0.7019, 0.8587], ["Mo", "4e", 0.1438, 0.1014, 0.8851], ["Mo", "4e", 0.3759, 0.6019, 0.1311], ["P", "4e", 0.1897, 0.1129, 0.4356], ["P", "4e", 0.3663, 0.5414, 0.6233], ["O", "4e", 0.0373, 0.1644, 0.7556], ["O", "4e", 0.0626, 0.5683, 0.1208], ["O", "4e", 0.1072, 0.9613, 0.8581], ["O", "4e", 0.1492, 0.6164, 0.5959], ["O", "4e", 0.1957, 0.2374, 0.4656], ["O", "4e", 0.2741, 0.6752, 0.0078], ["O", "4e", 0.2918, 0.0704, 0.0624], ["O", "4e", 0.2955, 0.096, 0.3526], ["O", "4e", 0.3342, 0.0509, 0.5429], ["O", "4e", 0.444, 0.7037, 0.2316], ["O", "4e", 0.4765, 0.1083, 0.9174], ["O", "4e", 0.4961, 0.5248, 0.7476]], "relaxed_in": "r²SCAN", "starting_structure": "a calculated one from the Materials Project"}, "values": {"host_band_gap_eV": 3.35, "stable_charges": [0, -1, -2], "further_charges_may_be_stable": true, "transition_levels": [{"charges": "0/-1", "above_valence_band_eV": 1.67, "below_conduction_band_eV": 1.69}, {"charges": "-1/-2", "above_valence_band_eV": 3.09, "below_conduction_band_eV": 0.27}], "formation_energy_with_fermi_level_at_valence_band_top_eV": {"0": 1.92, "-1": 3.59, "-2": 6.67}, "formation_energy_with_fermi_level_in_mid_gap_eV": 1.91, "growth_for_these_energies": {"favours_the_defect": "most", "chemical_potentials_from_elements_at_0_K_eV": {"Cr": -4.64, "Mo": -5.0}, "in_equilibrium_with": ["elemental Ag", "O₂ gas at 1000 K and 1 bar", "solid Cr₂Mo₃O₁₂ from the Materials Project", "solid AgCrP₂O₇ (structure by analogy)"]}, "unpaired_electrons": {"0": 0, "-1": 1, "-2": 2}, "capture_of_a_carrier": {"charge_before": 0, "captures": "electron", "zero_phonon_line_eV": 1.69, "relaxation_energy_eV": 0.72, "mean_phonon_energy_meV": 79, "huang_rhys_factor": null, "classical_barrier_to_nonradiative_capture_eV": 0.32, "emission_peak_if_radiative_eV": 0.96, "emission_width_at_300_K_eV": 0.59}}, "ground_state": {"method": "r²SCAN", "program": "our DFT code", "energy_above_hull_meV_per_atom": 0, "magnetic_order": "none"}, "notes_on_the_results": {"notes": ["Charges from +2 to −2 were calculated, in a supercell of 144 atoms whose images lie 12.7 Å apart. There, at one mean-value k-point, away from Γ, VASP relaxed 26 defect structures with PBEsol, and then, with r²SCAN, the best at each charge that the defect held. A relaxation stops, often at its first step in the second functional, once it is predicted to gain under 4 meV more in the first or 8 meV in the second, and that gain is counted. One that runs out of steps may have up to 50 meV left. The size correction (after Kumagai and Oba) uses a static permittivity of 12.9 to 18.3 by axis. Of two sites it is on the one that is lowest at a charge of 0, by 0.05 eV in PBEsol. Its other charges were started only there, and on another site its levels may differ.", "Aligned by the mean electrostatic potential, HSE06's valence-band top lies 0.84 eV below r²SCAN's, and its conduction-band bottom 0.37 eV above r²SCAN's, whose gap is 2.15 eV with the supercell's settings. Unless it is said below, a deep level stays put while those edges move, so its depth changes by that edge's shift.", "At a charge of 0, it has 4 O at 1.59 to 1.93 Å, where Mo had 4 O at 1.70 to 1.99 Å. At a charge of −1, with one unpaired electron and 87% of the atoms' spin on one Cr, it has 4 O at 1.61 to 1.98 Å, where Mo had 4 O at 1.70 to 1.99 Å, and one Ag atom has moved 1.0 Å towards the defect's site. At a charge of −2, with two unpaired electrons and 75% of the atoms' spin on one Cr, it has 4 O at 1.66 to 2.00 Å, where Mo had 4 O at 1.70 to 1.99 Å, and one Ag atom has moved 1.0 Å towards the defect's site. At a charge of +1 the defect has the localised hole. 62% of its orbital is on one Ag, with 8% on one O nearby. The Ag's 4 bonds to O, of 2.24 to 2.54 Å, change by between −0.14 and +0.23 Å. The Ag moves 0.25 Å relative to those neighbours.", "At a charge of +2 it or the atoms near it can rearrange, but the best such structure that was found misses being stable by 0.77 eV where it comes nearest: it has 6 O at 1.77 to 1.91 Å, where Mo had 4 O at 1.70 to 1.99 Å, and lies 0.5 Å off the site, and one Ag atom has moved 0.9 Å off its site, and two O have formed a bond of 1.41 Å.", "At a charge of 0 the defect can capture an electron from the conduction-band bottom, which frees 1.69 eV. The atoms then move, by 10.7 amu^½ Å in mass-weighted distance, and give 0.72 eV to phonons, so the emission peaks at 0.96 eV. Of that relaxation, 0.27 eV is the correction for the cell's size, mostly for the ions' polarisation beyond it. The motion and its forces are only those within the cell. By the forces that set off that motion, the phonons' mean energy is 79 meV, and so the Huang–Rhys factor is 9.1. That makes the band 0.56 eV wide at half its height in the cold, and 0.59 eV at 300 K. The two states' parabolas cross 0.32 eV up, which is the classical barrier to capture without light. Any error in HSE06's gap passes into these energies. Stiff modes rule the phonons' mean energy, and far softer ones the atoms' motion, so that Huang–Rhys factor can't be trusted. This isn't the light of a transition within Cr's own d or f shells, which wasn't calculated. The electron is taken from its band's edge, though by this method it first traps itself in this crystal, by 0.52 eV, which would lower the zero-phonon line by as much. In our tests in GaN, this method's emission peaks were 0.15 to 0.9 eV too low.", "At a charge of −2 at least one starting structure didn't settle, or rearranged the whole cell, and is left out. Where Cr has a partly filled d or f shell, its levels are less sure, since r²SCAN misplaces such a shell. At a charge of +2 a state with two unpaired electrons lay lowest in PBEsol, but had some of its charge in a band. So the one that was kept, with no unpaired electrons, may be an excited state, and that charge more stable than it seems. That near the conduction-band bottom, and at so high a charge, (−1/−2) may not lie in the gap at all, given the error of the correction for the cell's size.", "A hole traps itself beside it by 0.63 eV, and in the perfect crystal by 0.62 eV, so the defect hardly binds it, and the energy and levels at a charge of +1 aren't counted.", "These numbers aren't settled, and are only for information. With the Fermi level at the valence-band top, the formation energy came out at 2.06 eV at a charge of +2 and 1.29 eV at +1. A localised carrier's energy is from an orbital of the distorted cell without it, and moves with its band edge from r²SCAN to HSE06. Counted from the valence-band top, the runs put the level (+1/0) at 0.63 eV.", "O₂ is taken as no richer than at 1000 K and 1 bar, and all else is at 0 K. With the Fermi level less than 0.02 eV below the conduction-band bottom its energy is below zero, so it would form until it had pushed the Fermi level back.", "The level (−1/−2) lies inside r²SCAN's own conduction band, and would leave the gap if it moved with that edge to HSE06's. By this method, the last electron at a charge of −2 is bound hardly more deeply, if at all, than one that traps itself in the perfect crystal, which gains 0.52 eV with its self-interaction avoided. So it may belong or pass to the host, and that charge may not be stable. An electron that might trap itself beside it wasn't sought. Only the nearest neighbours are listed, so longer bonds may be left out. In such a compound of Mo, HSE06's gap may be too wide as well as too narrow, and the levels' depths err with it. The edges' error also passes into the formation energies of charged states, and of those with a shallow or localised carrier."]}, "run_times": {"this_property": ["Our DFT code, r²SCAN single point (72 atoms, 12 k-points): 20 s on 16 vCPUs (Intel Xeon).", "Our DFT code, HSE06 single point with band energies (72 atoms, 6 k-points, bands at 1 k-point): 4.4 min on 32 vCPUs (Intel Xeon).", "Our DFT code, r²SCAN single point with band energies (72 atoms, 24 k-points, bands at 4 k-points): 16 s on 16 vCPUs (AMD EPYC).", "Our DFT code, r²SCAN DFPT Γ-point phonons, permittivity and Born charges with their ground state (72 atoms, 20 k-points, further k-points of its own for the field's response): 19 min on 16 vCPUs (Intel Xeon).", "pydefect, finite-size charge corrections, 36 runs: 2 to 7 s each on 4 vCPUs, summing to 97 s.", "Its runs, timed or not, include those on the perfect crystal, and any on an element, but not those behind its hull of competing phases."]}}